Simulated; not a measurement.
{"formula": "BaNi8P4", "space_group": "I4/m", "property": "plasma frequency and Fermi velocity", "method": {"name": "r²SCAN", "program": "The DFT code and BoltzTraP2 26.3.1", "known_error": "In our tests on 28 metals, its plasma frequencies missed the measured ones by 13% in the median and were mostly too high, most of all in the magnets Fe and FeSn, at 1.7 and 2.6 times the measured."}, "notes": ["BoltzTraP2 interpolated the bands from 181 irreducible k-points. The sums over the Fermi surface are at 300 K, without spin–orbit coupling. The plasma frequency is Drude's, unscreened. All electrons are taken to have one mean free path λ, which isn't calculated. Correlations that make electrons heavier are left out."], "values": {"plasma_frequency_eV": 2.85, "rms_fermi_velocity_1e5_m_per_s": 2.67, "resistivity_times_mean_free_path_1e-16_ohm_m2": 18.1, "lowest_plasma_frequency_eV": 2.8, "highest_plasma_frequency_eV": 2.95, "resistivity_times_mean_free_path_along_best_axis_1e-16_ohm_m2": 17.3, "resistivity_times_mean_free_path_along_worst_axis_1e-16_ohm_m2": 18.5}, "structure": {"cell": {"a": 9.838, "c": 3.619}, "sites": [["Ba", "2a", 0, 0, 0], ["Ni", "8h", 0.0126, 0.3672, 0], ["Ni", "8h", 0.2357, 0.6562, 0], ["P", "8h", 0.2277, 0.4212, 0]], "relaxed_in": "r²SCAN", "starting_structure": "a calculated one from the Open Quantum Materials Database"}, "ground_state": {"method": "r²SCAN", "program": "dft", "energy_above_hull_meV_per_atom": 5, "magnetic_order": "none"}, "notes_on_the_results": {"notes": ["The plasma frequency is 2.80 eV in the ab plane and 2.95 along c, with a root mean square of 2.85. On their own k-mesh, these sums have 0.58 states per eV and atom at the Fermi level.", "The resistivity times λ is 18.5 × 10⁻¹⁶ Ω m² in the ab plane and 17.3 along c, with a harmonic mean of 18.1."]}, "run_times": {"this_property": ["r²SCAN single point with band energies, 3 runs (13 atoms, 324 k-points): from 13 s (bands at 96 k-points) to 24 s (bands at 320 k-points) on 16 vCPUs (AMD EPYC), summing to 60 s.", "BoltzTraP2, band interpolation and Boltzmann transport, 2 runs (13 atoms, 6 bands): 3 s (96 irreducible k-points) and 4 s (181 irreducible k-points) on 4 vCPUs (AMD EPYC).", "Together these used 16 vCPU-minutes."]}}